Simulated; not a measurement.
{"fragment": "SiH3", "formula": "SiH3", "face": "Rh(100)", "about": "Part of a network of reactions for the thermal atomic layer deposition of Rh on itself. The slab was cut from the crystal at rev-vdW-DF2's lattice (a = 3.811 Å), and is 7.6 Å thick, with its lowest 60% of atoms held. In rev-vdW-DF2 its surface energy is 14% above that of the lowest face that was tried, (111). In rev-vdW-DF2's tests of this slab with Cl, CO and an adatom, a finer k-mesh than the energies' moved an energy of adsorption by up to 0.01 eV (0.6%), a wider cell (where the site was the same) by 0.007 eV (0.4%), and more held layers by 0.02 eV (1.1%), where the percentages are of those energies' mean size.", "method": "Plane-wave PAW DFT. rev-vdW-DF2 made the structures and vibrations, from starts that learned potentials proposed, and r²SCAN+rVV10, optB88-vdW and RPBE are single points on those structures. optB88-vdW is close kin to rev-vdW-DF2, so their agreement shows little, and RPBE has no dispersion, so it binds large fragments too weakly. A star marks what is adsorbed. Each fragment is alone in its cell on a clean face, where a film that grows is crowded and rough. Energies are electronic, with no zero-point energy unless they say so. The slab is Rh80, with its lowest 48 atoms held, in a cell of 1.16 nm² by 22.5 Å, with a dipole correction. Its k-mesh is 2×2 shifted for structures and 3×3 for energies, which are extrapolated from a Gaussian smearing of 0.2 eV. Each energy had a search for lower electronic states. rev-vdW-DF2's also tested for a magnet, and the other methods have spin only where it found one. Free molecules and solids were relaxed in rev-vdW-DF2 too, in cells and meshes of their own, and each method has one cutoff for them and the slab. Atoms count as bonded within 1.22 times the sum of their covalent radii plus 0.1 Å, and hollows of different stacking aren't told apart. Wavenumbers are with the slab held still, so by the reduced mass the stretch of a bond to one of its atoms is too low, by up to about half where that atom is much the lighter.", "search": "The learned potential PET-MAD relaxed 32 starts, which were made by docking it at random sites. Another learned potential relaxed 96 more starts. DFT relaxed 3 of the proposed structures.", "known_errors": ["Against 9 binding energies of H, O and small molecules on Ru, Rh and Ir, derived from measurements, the mean absolute error was 0.33 eV (29% of the mean size) in rev-vdW-DF2, 0.49 (43%) in r²SCAN+rVV10, 0.33 (29%) in optB88-vdW and 0.29 (25%) in RPBE. In rev-vdW-DF2, all of them were too strong. RPBE's error is mostly that of NH₃ and two alkanes, which it binds too weakly or not at all. In rev-vdW-DF2, 7 differences between them of over 0.2 eV (0.61 on average) were 25% off, and 100% had the right sign. So rev-vdW-DF2 missed our pass mark (0.2 eV and 25%, with differences under 50% off and 85% right in sign). Trends between faces are barely tested. No measured case had a halogen, a precursor or a large ligand, or was on Mo or a compound.", "A random 75 early fragments were searched again, about three times as hard and from another seed. In rev-vdW-DF2 that found a state over 0.1 eV lower (3% of a mean formation energy) in 6 of them, by at most 0.8 eV. The larger ones among them had had about 50 to 65 starts on PET-MAD, where later ones have 112."], "first_starts_that_became_something_else_on_PET-MAD": {"SiH* + 2 H*": 22, "3 H* + Si*": 10}, "outcome": "No minimum was found in which it stays whole. In rev-vdW-DF2 the lowest of its starts relaxed to SiH* + 2 H*.", "run_times": ["a search for a fragment's poses with the learned potential PET-MAD (84 atoms): 159 s on 16 vCPUs (AMD EPYC).", "relaxations with a learned potential, and not DFT (84 atoms): 23 s on one shared H100.", "rev-vdW-DF2 relaxation of a slab, 4 runs (80 to 84 atoms): 67 to 351 s each on 16 vCPUs (AMD EPYC, Intel Xeon).", "rev-vdW-DF2 single point on a slab, with a search for lower electronic states, 2 runs (80 atoms): 26 to 531 s each on 16 vCPUs (AMD EPYC).", "r²SCAN+rVV10 single point on a slab, with a search for lower electronic states (80 atoms): 309 s on 16 vCPUs (Intel Xeon).", "optB88-vdW single point on a slab, with a search for lower electronic states (80 atoms): 98 s on 16 vCPUs (Intel Xeon).", "RPBE single point on a slab, with a search for lower electronic states (80 atoms): 41 s on 16 vCPUs (Intel Xeon)."]}